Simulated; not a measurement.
{"formula": "AuSn4", "space_group": "I4_1/a", "property": "Mössbauer parameters", "of": {"nucleus": "119Sn"}, "method": {"name": "r²SCAN", "program": "dft", "known_error": "In our tests its isomer shifts missed 27 measured ones by 0.12 mm/s on average, and its splittings were typically a quarter off, and too large for tin(II)."}, "notes": ["The parameters are for atoms at rest. Velocities are for the γ ray of 23.87 keV. The splitting has the sign of eQVzz, for the excited level's tabulated quadrupole moment Q of −132 mb (Stone, IAEA, INDC(NDS)-0833, 2021).", "The isomer shift is against CaSnO₃ or SnO₂, from the density at the nucleus by a straight line that is fitted to the measured shifts of 27 sites. How well it ranks similar crystals hasn't been tested.", "Spin–orbit coupling is left out, which can move the gradients at and beside Au and Sn. In our tests it moved some heavy elements' by next to nothing, and Bi's in Bi₂Se₃ by over half.", "The remaining notes are on the crystal's structure and ground state.", "r²SCAN puts grey tin, the reference for Sn, about 0.1 eV per atom too far below white tin, the metal (against the real difference in Mehl et al., arXiv:2010.07168). So a metal's formation energy can be about 0.1 eV too high for each Sn atom, as our fit to measured intermetallics also finds, with a wide scatter. That changes its energy above the hull only where elemental Sn is a competing phase."], "caution": "The crystal's structure or ground state is in some doubt; see the notes after the results.", "values": {"sites": {"Sn": {"isomer_shift_mm_per_s": 2.76, "quadrupole_splitting_mm_per_s": -0.37, "Vzz_1e21_V_per_m2": 4.43, "asymmetry": 0.2, "Vzz_axis": "at 74° to its shortest bond (to Au)"}}}, "structure": {"origin_choice": 2, "cell": {"a": 6.309, "c": 13.118}, "sites": [["Au", "4a", 0, 0.25, 0.125], ["Sn", "16f", 0.186, 0.0258, 0.7171]], "relaxed_in": "r²SCAN", "starting_structure": "a calculated one from the Alexandria database"}, "ground_state": {"method": "r²SCAN", "program": "dft", "energy_above_hull_meV_per_atom": 135, "magnetic_order": "none"}, "notes_on_the_results": {"notes": ["At Sn, a coarser mesh of k-points changes the quadrupole splitting by 0.02 mm/s.", "By Löwdin's projections, Sn's valence shell holds 1.68 s and 2.40 p electrons, of which the p orbital along the axis of Vzz holds 0.77 electrons, and the two across it 0.82 each on average. These counts move charge from anions to cations, so they compare only between sites with like neighbours, and to about 0.03 electron. In our tests an imbalance of under 0.2 electron followed the gradient poorly. In a few test crystals an s electron was worth about +3.6 mm/s of shift, and a p electron −0.4.", "The remaining notes are on the crystal's structure and ground state.", "Another structure of this formula, one from the Materials Project in space group Ccce, lies 48 meV per atom below the crystal."]}, "run_times": {"this_property": ["r²SCAN single point with electric field gradients, 2 runs (10 atoms): 12 s (800 k-points) and 16 s (1,600 k-points) on 16 vCPUs (AMD EPYC).", "r²SCAN single point (10 atoms, 432 k-points): 11 s on 16 vCPUs (AMD EPYC).", "Together these used 10 vCPU-minutes."]}}